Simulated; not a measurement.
{"formula": "Pd3InBi2", "space_group": "Cmcm", "property": "electric field gradients and quadrupole couplings", "method": {"name": "r²SCAN", "program": "our DFT code", "known_error": "In our tests on 74 crystals, 83 quadrupole couplings of various elements lay typically 10% from the measured ones, and within 25% four times in five, though small ones can be far off."}, "notes": ["The gradients are for atoms at rest. Vzz is the tensor's principal value of largest size. A coupling is the size of eQVzz/h, for the isotope's tabulated quadrupole moment Q (Stone, IAEA, INDC(NDS)-0833, 2021, and for Bi arXiv:2503.19488). A site's number counts its element's sites in the structure's order. The gradients are calculated with harder PAW data than usual, which can change the gradients at elements other than Bi by about a tenth.", "Spin–orbit coupling is left out, which can move the gradients at and beside In and Bi. In our tests it moved some heavy elements' by next to nothing, and Bi's in Bi₂Se₃ by over half."], "caution": "Some of these results are doubtful; see the notes after them.", "values": {"sites": {"Pd1": {"Vzz_1e21_V_per_m2": -6.39, "asymmetry": 0.4, "isotope": "105Pd", "quadrupole_coupling_size_MHz": 102, "highest_NQR_line_MHz": 29.7}, "Pd2": {"Vzz_1e21_V_per_m2": -6.41, "asymmetry": 0.0, "isotope": "105Pd", "quadrupole_coupling_size_MHz": 102, "highest_NQR_line_MHz": 30.7}, "In": {"Vzz_1e21_V_per_m2": 5.1, "asymmetry": 0.91, "isotope": "115In", "quadrupole_coupling_size_MHz": 95.2, "highest_NQR_line_MHz": 14.8}, "Bi": {"Vzz_1e21_V_per_m2": 9.18, "asymmetry": 0.51, "Vzz_axis": "along c", "isotope": "209Bi", "quadrupole_coupling_size_MHz": 93.7, "highest_NQR_line_MHz": 15.3}}}, "structure": {"cell": {"a": 12.686, "b": 7.251, "c": 5.666}, "sites": [["Pd", "4a", 0, 0, 0], ["Pd", "8e", 0.3394, 0, 0], ["In", "4c", 0, 0.3365, 0.25], ["Bi", "8g", 0.1656, 0.8336, 0.25]], "relaxed_in": "r²SCAN", "starting_structure": "a calculated one from the Alexandria database"}, "ground_state": {"method": "r²SCAN", "program": "our DFT code", "energy_above_hull_meV_per_atom": 36, "magnetic_order": "none"}, "notes_on_the_results": {"notes": ["At Bi, a coarser mesh of k-points changes the gradient by 6%.", "By Löwdin's projections, Bi's p orbital along the axis of Vzz holds 1.03 electrons, and the two across it 1.06 each on average. These counts move charge from anions to cations, so they compare only between sites with like neighbours, and to about 0.03 electron. In our tests an imbalance of under 0.2 electron followed the gradient poorly.", "The gradient at Pd1 and Pd2 is what is left of large parts that cancel. In our repeats of gradients over 0.3 × 10²¹ V/m² that passed our other checks, our DFT code's and VASP's sizes differed by over a quarter at 3 of 36 sites of Pd and 12 of 55 of Pt.", "At Pd1, Pd2 and In, a coarser mesh of k-points may change the gradient by up to a quarter, or by 0.04 × 10²¹ V/m² where it is small.", "Where the asymmetry is near 1, Vzz's sign and axis say little."]}, "run_times": {"this_property": ["Our DFT code, r²SCAN single point with electric field gradients, 2 runs (12 atoms, 800 eV cutoff): 32 s (360 k-points) and 53 s (720 k-points) on 16 vCPUs (Intel Xeon).", "Our DFT code, r²SCAN single point (12 atoms, 360 k-points): 31 s on 16 vCPUs (Intel Xeon).", "Together these used 31 vCPU-minutes."]}}